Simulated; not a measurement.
{"formula": "Ca2LaSc", "space_group": "P4mm", "property": "relaxed structure and formation energy", "method": {"name": "r²SCAN", "program": "dft", "known_error": "On alloys and other crystals with few anions or none in our tests, it missed measured formation enthalpies by 0.05 eV per atom and volumes by 1.5% on average. Its competing phases and elements may have used any of our builds. Put on one zero, their energies agreed within 0.13 meV per atom in nine of ten, but about one magnetic run in fifty ended in another state."}, "notes": ["A learned potential took the relaxation's first steps, and DFT finished it. No distortion of lower symmetry was looked for, except any that an order of spins or orbitals brings, so the crystal may be unstable against one.", "The hull is built from a list of measured and predicted phases of these elements, in the same method. Most of those were relaxed by a learned potential and then loosely by DFT, which in a few left the potential's cell as it was.", "In our tests the cohesive energies of 22 transition metals missed by 0.4 eV per atom on average, and a compound carries its elements' errors in proportion.", "The states at the Fermi level are averaged over about 0.1 eV.", "A label such as Ca1 counts that element's sites, in the structure's order.", "The formation energy is relative to fcc Ca, double hcp La and hcp Sc (ferromagnetic in r²SCAN, unlike the real metal; the moments lower that metal by about 40 meV per Sc atom).", "Our list of phases has no other structure of this formula, so none was compared."], "caution": "Some of these results are doubtful; see the notes after them.", "values": {"formation_energy_eV_per_atom": 0.094, "energy_above_hull_meV_per_atom": 94, "cohesive_energy_eV_per_atom": 2.94, "band_gap_eV": 0.0, "states_at_fermi_level_per_eV_per_atom": 0.87, "unenhanced_sommerfeld_coefficient_mJ_per_K2_per_mol_of_atoms": 2.05, "density_g_per_cm3": 2.98, "volume_Å3_per_atom": 36.79, "magnetic_order": "ferromagnetic", "kind_of_order_is_decided_in_this_method": false, "net_moment_μB_per_formula_unit": 0.15, "dimensions_of_bonding": 3, "is_polar": true, "nearest_neighbours_Å": {"La–Sc": 3.39, "Ca–Sc": 3.52, "Ca–Ca": 3.85}, "neighbours": {"Ca1": "4 Sc at 3.52 Å and 8 Ca (4 at 3.85 and 4 at 3.94 Å)", "Ca2": "8 Ca (4 at 3.85 and 4 at 3.94 Å) and 4 La at 3.92 Å [cuboctahedron]", "La": "4 Sc at 3.39 Å, 4 La at 3.85 Å and 4 Ca at 3.92 Å", "Sc": "4 La at 3.39 Å, 4 Ca at 3.52 Å and 4 Sc at 3.85 Å [distorted cuboctahedron]"}, "lowest_mixture_of_other_formulas": [{"formula": "Ca", "share_of_atoms": 0.5}, {"formula": "La", "share_of_atoms": 0.25}, {"formula": "Sc", "share_of_atoms": 0.25}], "energy_above_that_mixture_meV_per_atom": 94}, "structure": {"cell": {"a": 3.849, "c": 9.931}, "sites": [["Ca", "1a", 0, 0, 0], ["Ca", "1b", 0.5, 0.5, 0.287], ["La", "1a", 0, 0, 0.5716], ["Sc", "1b", 0.5, 0.5, 0.7745]], "relaxed_in": "r²SCAN", "before_relaxation": {"source": "a calculated one from the Alexandria database", "space_group": "P4mm", "cell": {"a": 3.784, "c": 10.016}, "sites": [["Ca", "1a", 0, 0, 0], ["Ca", "1b", 0.5, 0.5, 0.2846], ["La", "1a", 0, 0, 0.5632], ["Sc", "1b", 0.5, 0.5, 0.77]]}}, "notes_on_the_results": {"notes": ["The magnetic order is undecided, since the lowest states are too close to rank with confidence. DFT often gives a metal weak moments that the real one lacks, so this one's may not be real."]}, "run_times": {"relaxation_and_ground_state": ["The learned potential PET-MAD, first guess at the structure, which DFT may not use (4 atoms): 11 s on 4 vCPUs (Intel Xeon).", "r²SCAN single point, 9 runs: from 6 s (4 atoms, 294 k-points, light settings) to 42 s (8 atoms, 150 k-points, spin-polarised, light settings) on 4 vCPUs, summing to 3.2 min.", "r²SCAN relaxation (4 atoms, 256 k-points, spin-polarised, 6 steps): 37 s on 4 vCPUs (AMD EPYC).", "r²SCAN relaxation, 2 runs (4 atoms, 1,440 k-points): 20 s (6 steps) and 62 s (spin-polarised, 5 steps) on 16 vCPUs (AMD EPYC).", "r²SCAN single point with band energies (4 atoms, 1,440 k-points, bands at 160 k-points, spin-polarised): 35 s on 16 vCPUs (AMD EPYC).", "Together these used 47 vCPU-minutes."]}}